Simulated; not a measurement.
{"formula": "Ba2MgAg3Ga4", "space_group": "P-4m2", "property": "plasma frequency and Fermi velocity", "method": {"name": "r²SCAN", "program": "The DFT code and BoltzTraP2 26.3.1", "known_error": "In our tests on 28 metals, its plasma frequencies missed the measured ones by 13% in the median and were mostly too high, most of all in the magnets Fe and FeSn, at 1.7 and 2.6 times the measured."}, "notes": ["BoltzTraP2 interpolated the bands from 1440 irreducible k-points. The sums over the Fermi surface are at 300 K, without spin–orbit coupling. The plasma frequency is Drude's, unscreened. All electrons are taken to have one mean free path λ, which isn't calculated. Correlations that make electrons heavier are left out."], "values": {"plasma_frequency_eV": 4.21, "rms_fermi_velocity_1e5_m_per_s": 5.17, "resistivity_times_mean_free_path_1e-16_ohm_m2": 15.5, "lowest_plasma_frequency_eV": 3.07, "highest_plasma_frequency_eV": 4.68, "resistivity_times_mean_free_path_along_best_axis_1e-16_ohm_m2": 12.1, "resistivity_times_mean_free_path_along_worst_axis_1e-16_ohm_m2": 35.0}, "structure": {"cell": {"a": 4.66, "c": 11.047}, "sites": [["Ba", "2g", 0, 0.5, 0.2566], ["Mg", "1a", 0, 0, 0], ["Ag", "1b", 0.5, 0.5, 0], ["Ag", "2g", 0, 0.5, 0.6235], ["Ga", "1c", 0.5, 0.5, 0.5], ["Ga", "1d", 0, 0, 0.5], ["Ga", "2g", 0, 0.5, 0.8676]], "relaxed_in": "r²SCAN", "starting_structure": "a calculated one from the Alexandria database"}, "ground_state": {"method": "r²SCAN", "program": "dft", "energy_above_hull_meV_per_atom": 101, "magnetic_order": "none"}, "notes_on_the_results": {"notes": ["The plasma frequency is 4.68 eV in the ab plane and 3.07 along c, with a root mean square of 4.21. On their own k-mesh, these sums have 0.61 states per eV and atom at the Fermi level.", "The resistivity times λ is 12.1 × 10⁻¹⁶ Ω m² in the ab plane and 35.0 along c, with a harmonic mean of 15.5."]}, "run_times": {"this_property": ["r²SCAN single point with band energies (10 atoms, 196 k-points, bands at 40 k-points): 29 s on 4 vCPUs (AMD EPYC).", "r²SCAN single point with band energies, 9 runs (10 atoms, 196 k-points): from 16 s (bands at 228 k-points) to 43 s (bands at 320 k-points) on 16 vCPUs (AMD EPYC), summing to 4.8 min.", "BoltzTraP2, band interpolation and Boltzmann transport, 5 runs (10 atoms): from 5 s (7 bands, 40 irreducible k-points) to 24 s (8 bands, 1,440 irreducible k-points) on 4 vCPUs (AMD EPYC), summing to 52 s.", "Together these used 81 vCPU-minutes."]}}